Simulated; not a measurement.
{"formula": "CeN", "space_group": "Fm-3m", "property": "relaxed structure and ground state", "method": {"name": "PBE0", "program": "dft", "in_general": "The crystal is relaxed with density functional theory in a plane-wave PAW code, using PBE0, a hybrid functional with a quarter of exact exchange, with spin. DFT starts from a learned potential's guess (PET-MAD or PET-OMat) where that lies near the starting structure, and from the starting structure too where the guess goes far. A few collinear magnetic orders are tried wherever a moment survives, and the relaxation keeps the starting symmetry unless such an order lowers it. All this is at 0 K, for perfectly ordered crystals, without zero-point energy, spin–orbit coupling, a Hubbard U or long-range dispersion forces. Here r²SCAN relaxes each crystal first and searches its magnetic orders. PBE0 then relaxes it again on a coarser k-mesh, and its energy is corrected to the usual mesh by the change that r²SCAN shows between the two. In HSE06, where we tested it, that leaves an error of about 2 meV per atom in an insulator, and up to 20 in a metal. Where both functionals give a crystal no moments and a gap of over 0.15 eV, and r²SCAN shows that the coarser mesh displaces its structure, that is corrected in the same way.", "caveats": ["Elemental Ce has several states of the f electrons in PBE0, and we haven't checked that the lowest is found. So a formation energy is less sure than usual."]}, "notes": ["Ce's 4f electrons are in the valence. Functionals often place such levels poorly, and we haven't tested PBE0 on them.", "Elemental Ce has several states of the f electrons in PBE0, and we haven't checked that the lowest is found. So a formation energy is less sure than usual."], "caution": "Some of these results are doubtful; see the notes after them.", "structure": {"cell": {"a": 5.19}, "sites": [["Ce", "4a", 0, 0, 0], ["N", "4b", 0.5, 0.5, 0.5]], "relaxed_in": "PBE0", "starting_structure": "a measured one from the Crystallography Open Database", "before_relaxation": {"space_group": "Fm-3m", "cell": {"a": 5.011}, "sites": [["Ce", "4a", 0, 0, 0], ["N", "4b", 0.5, 0.5, 0.5]]}}, "values": {"volume_Å3_per_atom": 17.47, "density_g_per_cm3": 7.32, "formation_energy_eV_per_atom": -1.541, "band_gap_eV": 0.0, "magnetic_order": "ferromagnetic", "net_spin_moment_μB_per_formula_unit": 1.0, "largest_atomic_spin_moment_μB": 0.93}, "measured": ["Measured at an unlisted temperature: a = 5.011 Å (Wyckoff, Crystal Structures, volume 1, 1963; COD 9008612). The relaxed volume is 11.1% larger."], "notes_on_the_results": {"notes": ["Relaxed CeN: space group Fm-3m, 2 atoms in the primitive cell, 17.47 Å³ per atom, 7.32 g/cm³", "Neighbours: Ce has 6 N at 2.59 Å and 12 Ce at 3.67 Å [CeN₆ octahedron]. N has 6 Ce at 2.59 Å.", "Formation energy: −1.541 eV per atom, from double hcp Ce (space group P6_3/mmc, ferromagnetic in the lowest state that our search found in PBE0; PBE0 puts this form 16 meV per atom lower than fcc Ce) and N₂ molecules.", "Magnetism: ferromagnetic, with a net moment of 1.00 μB per formula unit (μ₀M = 0.333 T). The pairs that N bridges at over 140° are Ce–N–Ce at 5.19 Å (180°). The moments within atomic spheres, whose radii are about 0.4 of each atom's shortest bond and so grow with it, are Ce 0.93, N −0.04 μB. r²SCAN searched the magnetic orders from seven collinear starts, and its best with opposed spins was then relaxed in PBE0, as were parallel spins. In PBE0 it lies 0.3 meV per Ce below them, which is too little to rank them. r²SCAN ranked the orders without a gap, which changes the couplings, so an order that wasn't tried in PBE0 may lie lower. In r²SCAN itself, the best order with opposed spins lies 2.7 meV per Ce above parallel spins.", "PBE0 began from r²SCAN's result, and ran on a coarser k-mesh. r²SCAN makes this crystal a metal, unlike PBE0, so it can't correct the energy for that mesh, which may leave it off by a few meV per atom.", "r²SCAN had relaxed the crystal to 16.39 Å³ per atom.", "Band gap (PBE0): none, or under 0.05 eV. The band edges aren't followed once the gap has closed, so how far the bands overlap or have crossed is unknown."]}, "run_times": {"this_calculation": ["r²SCAN single point, 14 runs: from 2 s (2 atoms, 12×12×12 k-mesh, light settings) to 64 s (8 atoms, 432 k-points, spin-polarised, light settings) on 4 vCPUs, summing to 4.1 min.", "r²SCAN single point, 3 runs (8 atoms, spin-polarised): from 20 s (800 k-points) to 49 s (2,000 k-points) on 16 vCPUs (AMD EPYC), summing to 92 s.", "r²SCAN relaxation, 3 runs (2 atoms, spin-polarised): from 25 s (19×19×19 k-mesh, 4 steps) to 42 s (14×14×14 k-mesh, 5 steps) on 4 vCPUs, summing to 98 s.", "r²SCAN relaxation (4 atoms, 4,000 k-points, spin-polarised, 5 steps): 89 s on 16 vCPUs (Intel Xeon).", "r²SCAN+U single point, 17 runs: from 1 s (2 atoms, 7×7×7 k-mesh, light settings) to 40 s (8 atoms, 432 k-points, spin-polarised) on 4 vCPUs, summing to 2.3 min.", "r²SCAN+U search for the lowest filling of the orbitals, 2 runs (spin-polarised, light settings): 2 s (2 atoms, 4×4×4 k-mesh) and 4 s (8 atoms, 16 k-points) on 4 vCPUs (AMD EPYC).", "PBE0 single point, 6 runs (spin-polarised): from 18 s (2 atoms, 432 k-points) to 14 min (8 atoms, 432 k-points) on 16 vCPUs, summing to 24 min.", "PBEsol+U single point, 7 runs (spin-polarised): from 2 s (2 atoms, 4×4×4 k-mesh) to 19 s (8 atoms, 16 k-points) on 4 vCPUs, summing to 46 s.", "PBEsol+U search for the lowest filling of the orbitals, 2 runs (2 atoms, 4×4×4 k-mesh, spin-polarised, light settings): 4 to 8 s each on 4 vCPUs (AMD EPYC).", "PBE0 relaxation, 2 runs (spin-polarised, 5 steps): 7.7 min (2 atoms, 12×12×12 k-mesh) and 23 min (8 atoms, 432 k-points) on 16 vCPUs (AMD EPYC).", "r²SCAN single point with band energies (2 atoms, 18×18×18 k-mesh, bands at 199 k-points, spin-polarised): 9 s on 4 vCPUs (AMD EPYC).", "PBE0 single point with band energies, 3 runs (2 atoms, 432 k-points, spin-polarised): from 30 s (bands at 3 k-points) to 68 s (bands at 4 k-points) on 16 vCPUs, summing to 2.4 min.", "Together these used 17 vCPU-hours."]}}